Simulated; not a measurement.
{"material": "amorphous Ti₀.₇Ba₀.₃O₁.₄₆N₀.₁₆ on GaN", "family": "amorphous insulators on GaN and silicon carbide", "design": {"channel": "GaN", "host": "Ti", "guest": "Ba", "share": 0.3, "nitrogen": 0.1}, "what": "one periodic stack of amorphous Ti₀.₇Ba₀.₃O₁.₄₆N₀.₁₆ and GaN(0001), with two interfaces", "formula": "Ba12Ga120Ti28H18N128O65", "method": "Quenched from the melt with the learned potential PET-MAD, and partly relaxed in r²SCAN with the channel's inner planes held. The barriers use this stack's line-up, HSE06 edges for the channel, and dielectric-dependent PBE0 edges for the vibrating glass. The channel is two mirrored halves, whose backs are capped with hydrogen and face each other across a gap.", "check_against_measurements": {"summary": "Barriers for holes were compared with 18 photoemission values from three groups, mostly of simple oxides on GaN. A change of insulator within one group's values was 0.63 eV off, against 1.03 eV for predicting no change, but among the metal oxides alone it was hardly better than predicting no change. Barriers for electrons failed the same check (1.6 eV off, no better than no change), and oxynitrides, the interface's own dipole and the other properties are unchecked.", "properties": {"barrier for holes": {"bar": "missed, with an error in a change of 0.63 eV, where 0.5 was allowed and predicting no change gives 1.03", "least_change_taken_as_resolved": "0.65 eV"}}, "failed": {"barrier for electrons": "an error in a change of 1.63 eV, against a bar of 0.50 and 1.60 for predicting no change"}}, "known_limit": "Against 12 measured cases on GaN and SiC, ten of this method's conduction edges were within about 0.8 eV, as often high as low. MgO's was about 3 eV too low, and that of an oxide of Al and Ti 1.5 eV too high. So a change in the barrier for electrons between insulators was no better than predicting none.", "caveats": ["By our own rule, a cell is partly crystallised if its cations' strongest Bragg peak is over half a perfect crystal's. Glassy ones have 0.15 to 0.4 of it, and some lie between.", "The hybrid's gaps of these glasses can miss those of real films by about 2 eV either way. Silica's is 9.9 eV against a measured 8.9 (Afanas'ev and Stesmans, 2000), and MgO's barriers on GaN are 2.3 eV for holes and 0.1 for electrons, against a measured 1.2 and 2.8 (Supardan and colleagues, 2019)."], "against_photoemission": "This very pair wasn't compared. In the check's TiO₂ on GaN, the insulator's conduction edge over the channel's valence edge is 0.53 eV above one group's measured value, and the barrier for holes is 0.34 eV above one group's measured value. Nitrogen moves the valence edge, and this design may miss by another amount.", "quench_ps": 13.8, "partly_crystallised": false, "strongest_bragg_peak_of_the_cations": 0.181, "barriers_ev": {"electrons": 0.846, "holes": 0.651}, "r2scan_gap_at_one_k_point_ev": 1.81, "largest_force_left_ev_angstrom": 0.07, "structure_from_learned_potential": {"lattice_angstrom": [[9.567, 5.524, 0.0], [-9.567, 5.524, 0.0], [0.0, 0.0, 47.285]], "sites_fractional": [["Ga", 0.0033, 0.5007, 0.594], ["Ga", 0.1674, 0.8372, 0.5956], ["Ga", 0.0013, 0.0055, 0.5931], ["Ga", 0.1801, 0.3365, 0.5954], ["Ga", 0.3353, 0.6732, 0.596], ["Ga", 0.3394, 0.1672, 0.5932], ["Ga", 0.5072, 0.5058, 0.5921], ["Ga", 0.6703, 0.8408, 0.5953], ["Ga", 0.5006, 0.003, 0.5944], ["Ga", 0.6649, 0.3319, 0.5958], ["Ga", 0.8349, 0.669, 0.585], ["Ga", 0.8306, 0.1687, 0.589], ["N", 0.1662, 0.6683, 0.5807], ["N", 0.3317, 0.9993, 0.5792], ["N", 0.171, 0.1682, 0.5803], ["N", 0.3389, 0.508, 0.5808], ["N", 0.5033, 0.8359, 0.5809], ["N", 0.5046, 0.3375, 0.5794], ["N", 0.6704, 0.6751, 0.5794], ["N", 0.8348, 0.0017, 0.5788], ["N", 0.6633, 0.1696, 0.5783], ["N", 0.8337, 0.4997, 0.5804], ["N", 0.0016, 0.8381, 0.5799], ["N", 0.0088, 0.3353, 0.5809], ["Ga", 0.1673, 0.6674, 0.5393], ["Ga", 0.3334, 1.0, 0.5387], ["Ga", 0.1679, 0.1676, 0.5388], ["Ga", 0.3334, 0.5016, 0.5391], ["Ga", 0.5002, 0.8338, 0.5394], ["Ga", 0.5008, 0.3332, 0.5385], ["Ga", 0.665, 0.6681, 0.5375], ["Ga", 0.833, 0.9991, 0.538], ["Ga", 0.6645, 0.1665, 0.5379], ["Ga", 0.8329, 0.4969, 0.538], ["Ga", 0.0033, 0.8364, 0.5378], ["Ga", 0.0025, 0.3341, 0.5388], ["N", 0.0, 0.5, 0.5249], ["N", 0.1667, 0.8333, 0.5249], ["N", 0.0, 0.0, 0.5249], ["N", 0.1667, 0.3333, 0.5249], ["N", 0.3333, 0.6667, 0.5249], ["N", 0.3333, 0.1667, 0.5249], ["N", 0.5, 0.5, 0.5249], ["N", 0.6667, 0.8333, 0.5249], ["N", 0.5, 0.0, 0.5249], ["N", 0.6667, 0.3333, 0.5249], ["N", 0.8333, 0.6667, 0.5249], ["N", 0.8333, 0.1667, 0.5249], ["Ga", 0.0, 0.5, 0.4835], ["Ga", 0.1667, 0.8333, 0.4835], ["Ga", 0.0, 0.0, 0.4835], ["Ga", 0.1667, 0.3333, 0.4835], ["Ga", 0.3333, 0.6667, 0.4835], ["Ga", 0.3333, 0.1667, 0.4835], ["Ga", 0.5, 0.5, 0.4835], ["Ga", 0.6667, 0.8333, 0.4835], ["Ga", 0.5, 0.0, 0.4835], ["Ga", 0.6667, 0.3333, 0.4835], ["Ga", 0.8333, 0.6667, 0.4835], ["Ga", 0.8333, 0.1667, 0.4835], ["N", 0.1667, 0.6667, 0.47], ["N", 0.3333, 1.0, 0.47], ["N", 0.1667, 0.1667, 0.47], ["N", 0.3333, 0.5, 0.47], ["N", 0.5, 0.8333, 0.47], ["N", 0.5, 0.3333, 0.47], ["N", 0.6667, 0.6667, 0.47], ["N", 0.8333, 1.0, 0.47], ["N", 0.6667, 0.1667, 0.47], ["N", 0.8333, 0.5, 0.47], ["N", 0.0, 0.8333, 0.47], ["N", 1.0, 0.3333, 0.47], ["Ga", 0.1667, 0.6667, 0.4286], ["Ga", 0.3333, 1.0, 0.4286], ["Ga", 0.1667, 0.1667, 0.4286], ["Ga", 0.3333, 0.5, 0.4286], ["Ga", 0.5, 0.8333, 0.4286], ["Ga", 0.5, 0.3333, 0.4286], ["Ga", 0.6667, 0.6667, 0.4286], ["Ga", 0.8333, 1.0, 0.4286], ["Ga", 0.6667, 0.1667, 0.4286], ["Ga", 0.8333, 0.5, 0.4286], ["Ga", 0.0, 0.8333, 0.4286], ["Ga", 1.0, 0.3333, 0.4286], ["N", 0.0, 0.5, 0.4151], ["N", 0.1667, 0.8333, 0.4151], ["N", 0.0, 0.0, 0.4151], ["N", 0.1667, 0.3333, 0.4151], ["N", 0.3333, 0.6667, 0.4151], ["N", 0.3333, 0.1667, 0.4151], ["N", 0.5, 0.5, 0.4151], ["N", 0.6667, 0.8333, 0.4151], ["N", 0.5, 0.0, 0.4151], ["N", 0.6667, 0.3333, 0.4151], ["N", 0.8333, 0.6667, 0.4151], ["N", 0.8333, 0.1667, 0.4151], ["Ga", 0.0, 0.5, 0.3737], ["Ga", 0.1667, 0.8333, 0.3737], ["Ga", 0.0, 0.0, 0.3737], ["Ga", 0.1667, 0.3333, 0.3737], ["Ga", 0.3333, 0.6667, 0.3737], ["Ga", 0.3333, 0.1667, 0.3737], ["Ga", 0.5, 0.5, 0.3737], ["Ga", 0.6667, 0.8333, 0.3737], ["Ga", 0.5, 0.0, 0.3737], ["Ga", 0.6667, 0.3333, 0.3737], ["Ga", 0.8333, 0.6667, 0.3737], ["Ga", 0.8333, 0.1667, 0.3737], ["N", 0.1667, 0.6667, 0.3601], ["N", 0.3333, 1.0, 0.3601], ["N", 0.1667, 0.1667, 0.3601], ["N", 0.3333, 0.5, 0.3601], ["N", 0.5, 0.8333, 0.3601], ["N", 0.5, 0.3333, 0.3601], ["N", 0.6667, 0.6667, 0.3601], ["N", 0.8333, 1.0, 0.3601], ["N", 0.6667, 0.1667, 0.3601], ["N", 0.8333, 0.5, 0.3601], ["N", 0.0, 0.8333, 0.3601], ["N", 1.0, 0.3333, 0.3601], ["H", 0.3333, 1.0, 0.3386], ["H", 0.1667, 0.1667, 0.3386], ["H", 0.3333, 0.5, 0.3386], ["H", 0.5, 0.8333, 0.3386], ["H", 0.6667, 0.6667, 0.3386], ["H", 0.6667, 0.1667, 0.3386], ["H", 0.8333, 0.5, 0.3386], ["H", 0.0, 0.8333, 0.3386], ["H", 1.0, 0.3333, 0.3386], ["Ga", 0.0013, 0.5006, 0.0012], ["Ga", 0.1652, 0.831, 0.0025], ["Ga", 0.9978, 0.0069, 0.0002], ["Ga", 0.172, 0.338, 0.9985], ["Ga", 0.3338, 0.6687, 0.0014], ["Ga", 0.3312, 0.1651, 0.9989], ["Ga", 0.501, 0.5025, 0.001], ["Ga", 0.6646, 0.8373, 0.0006], ["Ga", 0.4964, 0.9993, 0.9995], ["Ga", 0.6655, 0.3368, 0.0012], ["Ga", 0.8386, 0.6747, 0.996], ["Ga", 0.8302, 0.1681, 0.0015], ["N", 0.1652, 0.664, 0.0148], ["N", 0.3316, 0.0005, 0.0141], ["N", 0.1678, 0.1701, 0.0129], ["N", 0.3353, 0.5032, 0.0144], ["N", 0.4986, 0.8351, 0.0145], ["N", 0.4982, 0.3333, 0.0138], ["N", 0.671, 0.6714, 0.0121], ["N", 0.8301, 0.0023, 0.0147], ["N", 0.6621, 0.1676, 0.0138], ["N", 0.8348, 0.506, 0.0127], ["N", 0.0001, 0.8393, 0.0129], ["N", 0.0018, 0.3332, 0.0132], ["Ga", 0.1668, 0.6661, 0.0557], ["Ga", 0.3338, 0.0007, 0.055], ["Ga", 0.1673, 0.1674, 0.0543], ["Ga", 0.3334, 0.5001, 0.0551], ["Ga", 0.5, 0.8338, 0.0552], ["Ga", 0.4993, 0.3328, 0.0549], ["Ga", 0.6681, 0.6675, 0.0541], ["Ga", 0.833, 0.0001, 0.0554], ["Ga", 0.6655, 0.1663, 0.055], ["Ga", 0.8337, 0.5017, 0.0544], ["Ga", 0.9992, 0.8339, 0.0545], ["Ga", 0.001, 0.3333, 0.0547], ["N", 0.0, 0.5, 0.0685], ["N", 0.1667, 0.8333, 0.0685], ["N", 0.0, 0.0, 0.0685], ["N", 0.1667, 0.3333, 0.0685], ["N", 0.3333, 0.6667, 0.0685], ["N", 0.3333, 0.1667, 0.0685], ["N", 0.5, 0.5, 0.0685], ["N", 0.6667, 0.8333, 0.0685], ["N", 0.5, 0.0, 0.0685], ["N", 0.6667, 0.3333, 0.0685], ["N", 0.8333, 0.6667, 0.0685], ["N", 0.8333, 0.1667, 0.0685], ["Ga", 0.0, 0.5, 0.1099], ["Ga", 0.1667, 0.8333, 0.1099], ["Ga", 0.0, 0.0, 0.1099], ["Ga", 0.1667, 0.3333, 0.1099], ["Ga", 0.3333, 0.6667, 0.1099], ["Ga", 0.3333, 0.1667, 0.1099], ["Ga", 0.5, 0.5, 0.1099], ["Ga", 0.6667, 0.8333, 0.1099], ["Ga", 0.5, 0.0, 0.1099], ["Ga", 0.6667, 0.3333, 0.1099], ["Ga", 0.8333, 0.6667, 0.1099], ["Ga", 0.8333, 0.1667, 0.1099], ["N", 0.1667, 0.6667, 0.1234], ["N", 0.3333, 1.0, 0.1234], ["N", 0.1667, 0.1667, 0.1234], ["N", 0.3333, 0.5, 0.1234], ["N", 0.5, 0.8333, 0.1234], ["N", 0.5, 0.3333, 0.1234], ["N", 0.6667, 0.6667, 0.1234], ["N", 0.8333, 1.0, 0.1234], ["N", 0.6667, 0.1667, 0.1234], ["N", 0.8333, 0.5, 0.1234], ["N", 0.0, 0.8333, 0.1234], ["N", 1.0, 0.3333, 0.1234], ["Ga", 0.1667, 0.6667, 0.1648], ["Ga", 0.3333, 1.0, 0.1648], ["Ga", 0.1667, 0.1667, 0.1648], ["Ga", 0.3333, 0.5, 0.1648], ["Ga", 0.5, 0.8333, 0.1648], ["Ga", 0.5, 0.3333, 0.1648], ["Ga", 0.6667, 0.6667, 0.1648], ["Ga", 0.8333, 1.0, 0.1648], ["Ga", 0.6667, 0.1667, 0.1648], ["Ga", 0.8333, 0.5, 0.1648], ["Ga", 0.0, 0.8333, 0.1648], ["Ga", 1.0, 0.3333, 0.1648], ["N", 0.0, 0.5, 0.1783], ["N", 0.1667, 0.8333, 0.1783], ["N", 0.0, 0.0, 0.1783], ["N", 0.1667, 0.3333, 0.1783], ["N", 0.3333, 0.6667, 0.1783], ["N", 0.3333, 0.1667, 0.1783], ["N", 0.5, 0.5, 0.1783], ["N", 0.6667, 0.8333, 0.1783], ["N", 0.5, 0.0, 0.1783], ["N", 0.6667, 0.3333, 0.1783], ["N", 0.8333, 0.6667, 0.1783], ["N", 0.8333, 0.1667, 0.1783], ["Ga", 0.0, 0.5, 0.2197], ["Ga", 0.1667, 0.8333, 0.2197], ["Ga", 0.0, 0.0, 0.2197], ["Ga", 0.1667, 0.3333, 0.2197], ["Ga", 0.3333, 0.6667, 0.2197], ["Ga", 0.3333, 0.1667, 0.2197], ["Ga", 0.5, 0.5, 0.2197], ["Ga", 0.6667, 0.8333, 0.2197], ["Ga", 0.5, 0.0, 0.2197], ["Ga", 0.6667, 0.3333, 0.2197], ["Ga", 0.8333, 0.6667, 0.2197], ["Ga", 0.8333, 0.1667, 0.2197], ["N", 0.1667, 0.6667, 0.2332], ["N", 0.3333, 1.0, 0.2332], ["N", 0.1667, 0.1667, 0.2332], ["N", 0.3333, 0.5, 0.2332], ["N", 0.5, 0.8333, 0.2332], ["N", 0.5, 0.3333, 0.2332], ["N", 0.6667, 0.6667, 0.2332], ["N", 0.8333, 1.0, 0.2332], ["N", 0.6667, 0.1667, 0.2332], ["N", 0.8333, 0.5, 0.2332], ["N", 0.0, 0.8333, 0.2332], ["N", 1.0, 0.3333, 0.2332], ["H", 0.3333, 1.0, 0.2548], ["H", 0.1667, 0.1667, 0.2548], ["H", 0.3333, 0.5, 0.2548], ["H", 0.5, 0.8333, 0.2548], ["H", 0.6667, 0.6667, 0.2548], ["H", 0.6667, 0.1667, 0.2548], ["H", 0.8333, 0.5, 0.2548], ["H", 0.0, 0.8333, 0.2548], ["H", 1.0, 0.3333, 0.2548], ["O", 0.2123, 0.3708, 0.9606], ["O", 0.0541, 0.2589, 0.7173], ["O", 0.7866, 0.1432, 0.627], ["Ti", 0.8284, 0.3437, 0.9459], ["O", 0.8429, 0.3411, 0.7858], ["O", 0.1369, 0.2151, 0.8409], ["O", 0.3152, 0.1279, 0.8757], ["Ti", 0.5229, 0.1539, 0.6551], ["N", 0.21, 0.8619, 0.7411], ["O", 0.3861, 0.3951, 0.7376], ["O", 0.8146, 0.3441, 0.9074], ["O", 0.6723, 0.5267, 0.7041], ["Ti", 0.3015, 0.8332, 0.7116], ["O", 0.6346, 0.975, 0.9133], ["O", 0.8976, 0.1595, 0.9141], ["O", 0.7361, 0.7213, 0.8098], ["O", 0.8969, 0.3905, 0.6882], ["N", 0.467, 0.9965, 0.6334], ["O", 0.9737, 0.4693, 0.6328], ["Ti", 0.5234, 0.2585, 0.8747], ["O", 0.967, 0.0457, 0.9633], ["Ti", 0.4886, 0.8348, 0.9377], ["Ti", 0.3562, 0.504, 0.9385], ["O", 0.9608, 0.2337, 0.6627], ["O", 0.1994, 0.4045, 0.7735], ["Ti", 0.5982, 0.1052, 0.7211], ["Ba", 0.3824, 0.0945, 0.7759], ["O", 0.3861, 0.3831, 0.9167], ["O", 0.4797, 0.8865, 0.8431], ["Ba", 0.7142, 0.4503, 0.8169], ["Ba", 0.0439, 0.3659, 0.8187], ["O", 0.9504, 0.5276, 0.8539], ["Ti", 0.5068, 0.3812, 0.7098], ["O", 0.1322, 0.08, 0.7528], ["Ba", 0.2423, 0.8535, 0.8672], ["O", 0.685, 0.8199, 0.743], ["Ti", 0.8446, 0.0369, 0.6478], ["O", 0.6663, 0.1541, 0.6812], ["Ba", 0.1657, 0.0609, 0.6718], ["O", 0.5057, 0.8942, 0.7115], ["O", 0.4655, 0.9686, 0.9611], ["Ti", 0.1007, 0.2313, 0.7526], ["Ti", 0.0544, 0.887, 0.7392], ["O", 0.4892, 0.6857, 0.9196], ["Ti", 0.6257, 0.0447, 0.8344], ["O", 0.6739, 0.4388, 0.8734], ["Ti", 0.1616, 0.635, 0.9352], ["O", 0.9961, 0.4879, 0.961], ["O", 0.4933, 0.6618, 0.776], ["Ti", 0.5307, 0.8307, 0.7485], ["O", 0.9536, 0.1678, 0.7742], ["O", 0.8542, 0.8932, 0.9172], ["O", 0.3731, 0.1919, 0.6317], ["Ba", 0.1389, 0.1681, 0.9122], ["O", 0.2476, 0.3496, 0.6331], ["O", 0.4502, 0.2598, 0.6789], ["O", 0.5203, 0.2355, 0.9132], ["Ti", 0.4806, 0.3155, 0.9425], ["Ti", 0.3592, 0.5288, 0.7544], ["Ba", 0.8335, 0.4666, 0.7386], ["O", 0.3533, 0.976, 0.6843], ["O", 0.8166, 0.0079, 0.6867], ["Ti", 0.7045, 0.6938, 0.7728], ["O", 0.659, 0.8763, 0.9622], ["O", 0.3248, 0.69, 0.635], ["O", 0.4976, 0.4871, 0.9622], ["O", 0.3397, 0.6688, 0.9619], ["Ti", 0.8764, 0.1957, 0.7004], ["N", 0.341, 0.1522, 0.9586], ["Ti", 0.7428, 0.1494, 0.7784], ["O", 0.9079, 0.7825, 0.7635], ["Ti", 0.4129, 0.3725, 0.649], ["O", 0.2095, 0.0105, 0.8217], ["O", 0.5504, 0.5181, 0.6307], ["O", 0.8069, 0.1858, 0.9625], ["O", 0.873, 0.7091, 0.9579], ["Ti", 0.8212, 0.0055, 0.9404], ["Ba", 0.1818, 0.4767, 0.6731], ["Ti", 0.9504, 0.7834, 0.9233], ["O", 0.6109, 0.1594, 0.8669], ["O", 0.4613, 0.2945, 0.8362], ["Ba", 0.6628, 0.7653, 0.8775], ["O", 0.6752, 0.3525, 0.9608], ["Ba", 0.9332, 0.6494, 0.6668], ["O", 0.6617, 0.5197, 0.768], ["Ti", 0.2821, 0.9561, 0.9422], ["O", 0.8595, 0.6934, 0.8886], ["O", 0.5489, 0.2435, 0.7294], ["Ti", 0.3022, 0.8389, 0.6506], ["Ti", 0.2734, 0.1704, 0.8411], ["O", 0.7481, 0.0348, 0.8071], ["O", 0.1908, 0.7087, 0.6848], ["N", 0.6736, 0.312, 0.6357], ["Ti", 0.8657, 0.5263, 0.885], ["O", 0.78, 0.0689, 0.8618], ["N", 0.7803, 0.1927, 0.734], ["Ti", 0.7472, 0.1359, 0.8931], ["O", 0.3485, 0.6597, 0.7324], ["O", 0.9966, 0.8506, 0.7036], ["Ba", 0.6071, 0.7355, 0.6837], ["O", 0.0199, 0.6333, 0.9136], ["O", 0.9883, 0.021, 0.6322], ["Ba", 0.9519, 0.9714, 0.8077], ["O", 0.203, 0.5224, 0.9179], ["N", 0.5606, 0.0057, 0.7599], ["O", 0.1727, 0.8026, 0.9642], ["N", 0.1361, 0.9269, 0.9185], ["O", 0.4112, 0.4594, 0.6826], ["N", 0.151, 0.8362, 0.6352], ["Ti", 0.8337, 0.3119, 0.651], ["O", 0.6054, 0.1551, 0.8073], ["O", 0.701, 0.8615, 0.6344], ["O", 0.3202, 0.8187, 0.9192]]}, "structure_after_r2scan": {"lattice_angstrom": [[9.567, 5.524, 0.0], [-9.567, 5.524, 0.0], [0.0, 0.0, 47.285]], "sites_fractional": [["Ga", 0.0023, 0.4977, 0.5944], ["Ga", 0.1665, 0.8343, 0.5958], ["Ga", 0.0009, 0.0036, 0.5932], ["Ga", 0.1794, 0.3341, 0.5954], ["Ga", 0.3341, 0.67, 0.5959], ["Ga", 0.3381, 0.1645, 0.5931], ["Ga", 0.5062, 0.503, 0.5923], ["Ga", 0.6694, 0.8378, 0.5952], ["Ga", 0.499, 0.9997, 0.5947], ["Ga", 0.6635, 0.3283, 0.5959], ["Ga", 0.8341, 0.6672, 0.5855], ["Ga", 0.8299, 0.1659, 0.5892], ["N", 0.1652, 0.6656, 0.5807], ["N", 0.331, 0.9968, 0.5793], ["N", 0.1704, 0.1663, 0.5802], ["N", 0.3383, 0.5053, 0.5807], ["N", 0.5022, 0.8333, 0.5809], ["N", 0.5036, 0.335, 0.5794], ["N", 0.6693, 0.6722, 0.5793], ["N", 0.8342, 0.9994, 0.5788], ["N", 0.6625, 0.1665, 0.5784], ["N", 0.8331, 0.4976, 0.5807], ["N", 0.001, 0.8363, 0.5799], ["N", 0.0078, 0.3328, 0.5809], ["Ga", 0.1671, 0.6671, 0.5395], ["Ga", 0.3333, 0.9996, 0.5388], ["Ga", 0.1678, 0.1674, 0.5389], ["Ga", 0.3334, 0.5013, 0.5392], ["Ga", 0.5, 0.8336, 0.5395], ["Ga", 0.5007, 0.3329, 0.5387], ["Ga", 0.6649, 0.6679, 0.5377], ["Ga", 0.833, 0.999, 0.5381], ["Ga", 0.6643, 0.166, 0.5381], ["Ga", 0.8328, 0.4968, 0.5383], ["Ga", 0.0031, 0.8362, 0.538], ["Ga", 0.0025, 0.3338, 0.539], ["N", 0.0, 0.5, 0.5249], ["N", 0.1667, 0.8333, 0.5249], ["N", 0.0, 0.0, 0.5249], ["N", 0.1667, 0.3333, 0.5249], ["N", 0.3333, 0.6667, 0.5249], ["N", 0.3333, 0.1667, 0.5249], ["N", 0.5, 0.5, 0.5249], ["N", 0.6667, 0.8333, 0.5249], ["N", 0.5, 0.0, 0.5249], ["N", 0.6667, 0.3333, 0.5249], ["N", 0.8333, 0.6667, 0.5249], ["N", 0.8333, 0.1667, 0.5249], ["Ga", 0.0, 0.5, 0.4835], ["Ga", 0.1667, 0.8333, 0.4835], ["Ga", 0.0, 0.0, 0.4835], ["Ga", 0.1667, 0.3333, 0.4835], ["Ga", 0.3333, 0.6667, 0.4835], ["Ga", 0.3333, 0.1667, 0.4835], ["Ga", 0.5, 0.5, 0.4835], ["Ga", 0.6667, 0.8333, 0.4835], ["Ga", 0.5, 0.0, 0.4835], ["Ga", 0.6667, 0.3333, 0.4835], ["Ga", 0.8333, 0.6667, 0.4835], ["Ga", 0.8333, 0.1667, 0.4835], ["N", 0.1667, 0.6667, 0.47], ["N", 0.3333, 1.0, 0.47], ["N", 0.1667, 0.1667, 0.47], ["N", 0.3333, 0.5, 0.47], ["N", 0.5, 0.8333, 0.47], ["N", 0.5, 0.3333, 0.47], ["N", 0.6667, 0.6667, 0.47], ["N", 0.8333, 1.0, 0.47], ["N", 0.6667, 0.1667, 0.47], ["N", 0.8333, 0.5, 0.47], ["N", 0.0, 0.8333, 0.47], ["N", 1.0, 0.3333, 0.47], ["Ga", 0.1667, 0.6667, 0.4286], ["Ga", 0.3333, 1.0, 0.4286], ["Ga", 0.1667, 0.1667, 0.4286], ["Ga", 0.3333, 0.5, 0.4286], ["Ga", 0.5, 0.8333, 0.4286], ["Ga", 0.5, 0.3333, 0.4286], ["Ga", 0.6667, 0.6667, 0.4286], ["Ga", 0.8333, 1.0, 0.4286], ["Ga", 0.6667, 0.1667, 0.4286], ["Ga", 0.8333, 0.5, 0.4286], ["Ga", 0.0, 0.8333, 0.4286], ["Ga", 1.0, 0.3333, 0.4286], ["N", 0.0, 0.5, 0.4151], ["N", 0.1667, 0.8333, 0.4151], ["N", 0.0, 0.0, 0.4151], ["N", 0.1667, 0.3333, 0.4151], ["N", 0.3333, 0.6667, 0.4151], ["N", 0.3333, 0.1667, 0.4151], ["N", 0.5, 0.5, 0.4151], ["N", 0.6667, 0.8333, 0.4151], ["N", 0.5, 0.0, 0.4151], ["N", 0.6667, 0.3333, 0.4151], ["N", 0.8333, 0.6667, 0.4151], ["N", 0.8333, 0.1667, 0.4151], ["Ga", 0.0, 0.5, 0.3737], ["Ga", 0.1667, 0.8333, 0.3737], ["Ga", 0.0, 0.0, 0.3737], ["Ga", 0.1667, 0.3333, 0.3737], ["Ga", 0.3333, 0.6667, 0.3737], ["Ga", 0.3333, 0.1667, 0.3737], ["Ga", 0.5, 0.5, 0.3737], ["Ga", 0.6667, 0.8333, 0.3737], ["Ga", 0.5, 0.0, 0.3737], ["Ga", 0.6667, 0.3333, 0.3737], ["Ga", 0.8333, 0.6667, 0.3737], ["Ga", 0.8333, 0.1667, 0.3737], ["N", 0.1667, 0.6667, 0.3601], ["N", 0.3333, 1.0, 0.3601], ["N", 0.1667, 0.1667, 0.3601], ["N", 0.3333, 0.5, 0.3601], ["N", 0.5, 0.8333, 0.3601], ["N", 0.5, 0.3333, 0.3601], ["N", 0.6667, 0.6667, 0.3601], ["N", 0.8333, 1.0, 0.3601], ["N", 0.6667, 0.1667, 0.3601], ["N", 0.8333, 0.5, 0.3601], ["N", 0.0, 0.8333, 0.3601], ["N", 1.0, 0.3333, 0.3601], ["H", 0.3333, 1.0, 0.3386], ["H", 0.1667, 0.1667, 0.3386], ["H", 0.3333, 0.5, 0.3386], ["H", 0.5, 0.8333, 0.3386], ["H", 0.6667, 0.6667, 0.3386], ["H", 0.6667, 0.1667, 0.3386], ["H", 0.8333, 0.5, 0.3386], ["H", 0.0, 0.8333, 0.3386], ["H", 1.0, 0.3333, 0.3386], ["Ga", 0.0003, 0.4987, 0.001], ["Ga", 0.1642, 0.829, 0.0026], ["Ga", 0.9962, 0.0044, 0.9996], ["Ga", 0.171, 0.336, 0.9982], ["Ga", 0.3325, 0.6661, 0.0014], ["Ga", 0.3299, 0.1622, 0.9986], ["Ga", 0.5004, 0.5, 0.0008], ["Ga", 0.6636, 0.835, 0.0007], ["Ga", 0.4951, 0.9966, 0.9995], ["Ga", 0.665, 0.3347, 0.0011], ["Ga", 0.8377, 0.671, 0.9962], ["Ga", 0.8303, 0.1666, 0.0007], ["N", 0.1645, 0.6621, 0.0148], ["N", 0.3309, 0.9984, 0.0141], ["N", 0.1663, 0.1675, 0.0126], ["N", 0.3348, 0.5009, 0.0142], ["N", 0.4976, 0.8328, 0.0144], ["N", 0.4973, 0.3308, 0.0136], ["N", 0.6702, 0.669, 0.012], ["N", 0.8294, 0.001, 0.0143], ["N", 0.6622, 0.1656, 0.0133], ["N", 0.834, 0.5033, 0.0128], ["N", 0.9988, 0.8372, 0.0127], ["N", 0.0012, 0.3314, 0.013], ["Ga", 0.1666, 0.6658, 0.0556], ["Ga", 0.3337, 0.0006, 0.055], ["Ga", 0.1669, 0.167, 0.0542], ["Ga", 0.3332, 0.4997, 0.055], ["Ga", 0.4998, 0.8336, 0.0552], ["Ga", 0.4991, 0.3324, 0.0548], ["Ga", 0.6679, 0.6672, 0.0541], ["Ga", 0.8329, 0.0002, 0.0551], ["Ga", 0.6656, 0.166, 0.0548], ["Ga", 0.8336, 0.5013, 0.0544], ["Ga", 0.9989, 0.8338, 0.0544], ["Ga", 0.0009, 0.3329, 0.0546], ["N", 0.0, 0.5, 0.0685], ["N", 0.1667, 0.8333, 0.0685], ["N", 0.0, 0.0, 0.0685], ["N", 0.1667, 0.3333, 0.0685], ["N", 0.3333, 0.6667, 0.0685], ["N", 0.3333, 0.1667, 0.0685], ["N", 0.5, 0.5, 0.0685], ["N", 0.6667, 0.8333, 0.0685], ["N", 0.5, 0.0, 0.0685], ["N", 0.6667, 0.3333, 0.0685], ["N", 0.8333, 0.6667, 0.0685], ["N", 0.8333, 0.1667, 0.0685], ["Ga", 0.0, 0.5, 0.1099], ["Ga", 0.1667, 0.8333, 0.1099], ["Ga", 0.0, 0.0, 0.1099], ["Ga", 0.1667, 0.3333, 0.1099], ["Ga", 0.3333, 0.6667, 0.1099], ["Ga", 0.3333, 0.1667, 0.1099], ["Ga", 0.5, 0.5, 0.1099], ["Ga", 0.6667, 0.8333, 0.1099], ["Ga", 0.5, 0.0, 0.1099], ["Ga", 0.6667, 0.3333, 0.1099], ["Ga", 0.8333, 0.6667, 0.1099], ["Ga", 0.8333, 0.1667, 0.1099], ["N", 0.1667, 0.6667, 0.1234], ["N", 0.3333, 1.0, 0.1234], ["N", 0.1667, 0.1667, 0.1234], ["N", 0.3333, 0.5, 0.1234], ["N", 0.5, 0.8333, 0.1234], ["N", 0.5, 0.3333, 0.1234], ["N", 0.6667, 0.6667, 0.1234], ["N", 0.8333, 1.0, 0.1234], ["N", 0.6667, 0.1667, 0.1234], ["N", 0.8333, 0.5, 0.1234], ["N", 0.0, 0.8333, 0.1234], ["N", 1.0, 0.3333, 0.1234], ["Ga", 0.1667, 0.6667, 0.1648], ["Ga", 0.3333, 1.0, 0.1648], ["Ga", 0.1667, 0.1667, 0.1648], ["Ga", 0.3333, 0.5, 0.1648], ["Ga", 0.5, 0.8333, 0.1648], ["Ga", 0.5, 0.3333, 0.1648], ["Ga", 0.6667, 0.6667, 0.1648], ["Ga", 0.8333, 1.0, 0.1648], ["Ga", 0.6667, 0.1667, 0.1648], ["Ga", 0.8333, 0.5, 0.1648], ["Ga", 0.0, 0.8333, 0.1648], ["Ga", 1.0, 0.3333, 0.1648], ["N", 0.0, 0.5, 0.1783], ["N", 0.1667, 0.8333, 0.1783], ["N", 0.0, 0.0, 0.1783], ["N", 0.1667, 0.3333, 0.1783], ["N", 0.3333, 0.6667, 0.1783], ["N", 0.3333, 0.1667, 0.1783], ["N", 0.5, 0.5, 0.1783], ["N", 0.6667, 0.8333, 0.1783], ["N", 0.5, 0.0, 0.1783], ["N", 0.6667, 0.3333, 0.1783], ["N", 0.8333, 0.6667, 0.1783], ["N", 0.8333, 0.1667, 0.1783], ["Ga", 0.0, 0.5, 0.2197], ["Ga", 0.1667, 0.8333, 0.2197], ["Ga", 0.0, 0.0, 0.2197], ["Ga", 0.1667, 0.3333, 0.2197], ["Ga", 0.3333, 0.6667, 0.2197], ["Ga", 0.3333, 0.1667, 0.2197], ["Ga", 0.5, 0.5, 0.2197], ["Ga", 0.6667, 0.8333, 0.2197], ["Ga", 0.5, 0.0, 0.2197], ["Ga", 0.6667, 0.3333, 0.2197], ["Ga", 0.8333, 0.6667, 0.2197], ["Ga", 0.8333, 0.1667, 0.2197], ["N", 0.1667, 0.6667, 0.2332], ["N", 0.3333, 1.0, 0.2332], ["N", 0.1667, 0.1667, 0.2332], ["N", 0.3333, 0.5, 0.2332], ["N", 0.5, 0.8333, 0.2332], ["N", 0.5, 0.3333, 0.2332], ["N", 0.6667, 0.6667, 0.2332], ["N", 0.8333, 1.0, 0.2332], ["N", 0.6667, 0.1667, 0.2332], ["N", 0.8333, 0.5, 0.2332], ["N", 0.0, 0.8333, 0.2332], ["N", 1.0, 0.3333, 0.2332], ["H", 0.3333, 1.0, 0.2548], ["H", 0.1667, 0.1667, 0.2548], ["H", 0.3333, 0.5, 0.2548], ["H", 0.5, 0.8333, 0.2548], ["H", 0.6667, 0.6667, 0.2548], ["H", 0.6667, 0.1667, 0.2548], ["H", 0.8333, 0.5, 0.2548], ["H", 0.0, 0.8333, 0.2548], ["H", 1.0, 0.3333, 0.2548], ["O", 0.2088, 0.362, 0.9603], ["O", 0.0455, 0.249, 0.7183], ["O", 0.7871, 0.1381, 0.627], ["Ti", 0.8274, 0.3393, 0.9455], ["O", 0.8355, 0.3254, 0.786], ["O", 0.1268, 0.2014, 0.8428], ["O", 0.3102, 0.1149, 0.8766], ["Ti", 0.5209, 0.1472, 0.655], ["N", 0.1946, 0.846, 0.7402], ["O", 0.3872, 0.3962, 0.737], ["O", 0.816, 0.3324, 0.9071], ["O", 0.6702, 0.5116, 0.7035], ["Ti", 0.2925, 0.8152, 0.7122], ["O", 0.6237, 0.9638, 0.914], ["O", 0.8889, 0.1342, 0.9111], ["O", 0.7235, 0.7024, 0.8109], ["O", 0.8943, 0.382, 0.6886], ["N", 0.4635, 0.9879, 0.6336], ["O", 0.9696, 0.4604, 0.6328], ["Ti", 0.518, 0.2464, 0.8746], ["O", 0.9621, 0.0322, 0.9622], ["Ti", 0.483, 0.8256, 0.9384], ["Ti", 0.3557, 0.4966, 0.9383], ["O", 0.9567, 0.225, 0.6633], ["O", 0.1885, 0.3843, 0.774], ["Ti", 0.5868, 0.0897, 0.7212], ["Ba", 0.366, 0.0727, 0.7765], ["O", 0.3863, 0.3768, 0.9163], ["O", 0.4427, 0.8765, 0.8395], ["Ba", 0.7052, 0.4332, 0.8164], ["Ba", 0.035, 0.354, 0.8199], ["O", 0.9451, 0.5126, 0.8532], ["Ti", 0.5028, 0.37, 0.7099], ["O", 0.1227, 0.0668, 0.7524], ["Ba", 0.2187, 0.8356, 0.8674], ["O", 0.6765, 0.8069, 0.743], ["Ti", 0.8429, 0.0293, 0.648], ["O", 0.6613, 0.1464, 0.681], ["Ba", 0.1638, 0.0485, 0.6722], ["O", 0.5008, 0.8783, 0.7113], ["O", 0.4615, 0.9605, 0.9613], ["Ti", 0.0839, 0.2126, 0.7536], ["Ti", 0.0395, 0.874, 0.7391], ["O", 0.4839, 0.6758, 0.92], ["Ti", 0.6034, 0.0243, 0.8335], ["O", 0.6704, 0.4282, 0.8733], ["Ti", 0.159, 0.625, 0.9351], ["O", 0.9949, 0.4833, 0.961], ["O", 0.4857, 0.6467, 0.7759], ["Ti", 0.5218, 0.8166, 0.7484], ["O", 0.938, 0.148, 0.7757], ["O", 0.84, 0.8686, 0.9174], ["O", 0.3692, 0.1838, 0.6315], ["Ba", 0.1377, 0.1618, 0.9141], ["O", 0.2458, 0.3447, 0.6328], ["O", 0.4436, 0.2494, 0.6786], ["O", 0.519, 0.2266, 0.9132], ["Ti", 0.4799, 0.3079, 0.9423], ["Ti", 0.3468, 0.5154, 0.7549], ["Ba", 0.8266, 0.4508, 0.7389], ["O", 0.349, 0.9613, 0.6851], ["O", 0.8123, 0.9987, 0.6865], ["Ti", 0.6941, 0.6798, 0.7736], ["O", 0.6536, 0.8659, 0.9621], ["O", 0.3211, 0.6825, 0.6346], ["O", 0.4954, 0.4802, 0.962], ["O", 0.3339, 0.6604, 0.9621], ["Ti", 0.8695, 0.1852, 0.7008], ["N", 0.3391, 0.145, 0.9583], ["Ti", 0.7318, 0.1338, 0.7785], ["O", 0.8974, 0.7737, 0.7644], ["Ti", 0.4098, 0.365, 0.6489], ["O", 0.1968, 0.9992, 0.8227], ["O", 0.548, 0.5108, 0.6305], ["O", 0.8118, 0.183, 0.9613], ["O", 0.867, 0.6922, 0.9578], ["Ti", 0.8144, 0.9886, 0.9394], ["Ba", 0.1787, 0.4652, 0.6739], ["Ti", 0.9451, 0.7685, 0.9234], ["O", 0.6092, 0.1507, 0.8659], ["O", 0.4523, 0.2843, 0.8373], ["Ba", 0.654, 0.7338, 0.8776], ["O", 0.6729, 0.346, 0.9608], ["Ba", 0.93, 0.6369, 0.6682], ["O", 0.6574, 0.5086, 0.7679], ["Ti", 0.2769, 0.9466, 0.942], ["O", 0.863, 0.6842, 0.8873], ["O", 0.5372, 0.2292, 0.7293], ["Ti", 0.2994, 0.8292, 0.651], ["Ti", 0.2641, 0.1585, 0.8425], ["O", 0.7264, 0.012, 0.8067], ["O", 0.1845, 0.6949, 0.6847], ["N", 0.6703, 0.3041, 0.6357], ["Ti", 0.8615, 0.5125, 0.8845], ["O", 0.7451, 0.0214, 0.8615], ["N", 0.7692, 0.1773, 0.7339], ["Ti", 0.7362, 0.1125, 0.8918], ["O", 0.3335, 0.6489, 0.7335], ["O", 0.9797, 0.84, 0.7035], ["Ba", 0.6142, 0.7263, 0.6846], ["O", 0.0162, 0.6222, 0.9133], ["O", 0.989, 0.0174, 0.6323], ["Ba", 0.9363, 0.9553, 0.8097], ["O", 0.2007, 0.5138, 0.9173], ["N", 0.5472, 0.9916, 0.7593], ["O", 0.1692, 0.798, 0.9644], ["N", 0.1286, 0.9161, 0.9189], ["O", 0.4103, 0.4521, 0.6824], ["N", 0.1488, 0.8281, 0.6354], ["Ti", 0.8307, 0.3036, 0.6515], ["O", 0.595, 0.1433, 0.8067], ["O", 0.7004, 0.8552, 0.634], ["O", 0.3149, 0.8103, 0.9194]]}, "definitions": "The barrier for holes is the channel's valence edge less the insulator's, and that for electrons is the insulator's conduction edge less the channel's. By our own rule, the glass's valence edge passes over one filled level for every 20 anions, which in oxides usually puts it 0.2 to 0.7 eV under the highest, and with nitrogen can put it further. Its conduction edge passes over up to as many empty levels that are spread over fewer than ten atoms.", "run_times": ["r²SCAN and HSE06 on the channel's crystal (4 atoms): 11 s on 16 vCPUs (Intel Xeon).", "melt, quench and vibrations of the glass with PET-MAD, 6 runs (97 atoms): 1,449 to 1,665 s each on 4 vCPUs (AMD EPYC).", "r²SCAN relaxation of the glass in the DFT code, 6 runs (97 atoms): 287 to 1,271 s each on 16 vCPUs (Intel Xeon).", "levels of the glass in the DFT code, once with HSE06 and twice with dielectric-dependent PBE0, 6 runs (97 atoms): 453 to 743 s each on 16 vCPUs (Intel Xeon).", "melt and quench of the insulator on the channel with PET-MAD, 10 runs (281 atoms): 1,056 to 3,447 s each on 16 vCPUs (AMD EPYC).", "r²SCAN relaxation of the stack in the DFT code, 10 runs (371 atoms): 430 to 963 s each on 16 vCPUs (Intel Xeon)."]}